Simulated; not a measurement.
{"formula": "EuGa2", "space_group": "Imma", "property": "Bader charges", "method": {"name": "r²SCAN, with Bader's analysis of the density", "program": "our DFT code", "known_error": "In our tests on over 100 crystals, our DFT code's and VASP's mean charges of an element differed by 0.01 e in the median, and by about 0.3 e at most, in perchlorates, where our DFT code's match a calculation with all the electrons."}, "notes": ["A Bader charge is not an oxidation state: in a salt it's usually smaller, and in an alloy it also counts how the atoms share the space.", "Our own script averages the atoms' charges, and gives any maximum of the density on a bond between two like atoms of a non-metal or metalloid to those atoms.", "Electrons between the atoms, as in an electride, count as an atom's unless the density has a maximum there.", "The remaining notes are on the crystal's structure and ground state.", "A real form can lie above another if it is made at high pressure or temperature. DFT can also misrank two forms, as r²SCAN puts rutile above anatase, and hcp Co above bcc.", "r²SCAN puts Eu's filled 4f levels too high, which narrows the gap of a compound of divalent Eu or closes it, and its volume can be 5% too small.", "r²SCAN can choose the wrong magnetic order in a metal."], "caution": "The crystal's structure or ground state is in some doubt; see the notes after the results.", "values": {"mean_charges_e": {"Eu": 1.19, "Ga": -0.59}, "mean_basin_volumes_Å3": {"Eu": 20.8, "Ga": 22.4}}, "structure": {"cell": {"a": 4.558, "b": 7.525, "c": 7.654}, "sites": [["Eu", "4e", 0, 0.25, 0.0442], ["Ga", "8h", 0, 0.0609, 0.6616]], "relaxed_in": "r²SCAN", "starting_structure": "a measured one from the Crystallography Open Database"}, "ground_state": {"method": "r²SCAN", "program": "our DFT code", "energy_above_hull_meV_per_atom": 7, "magnetic_order": "ferromagnetic"}, "notes_on_the_results": {"notes": ["The remaining notes are on the crystal's structure and ground state.", "The crystal lies 7 meV per atom above another structure of this formula, one from the Materials Project in space group P6/mmm."]}, "run_times": {"this_property": ["Our DFT code, r²SCAN single point with Bader charges (6 atoms, 1,152 k-points, spin-polarised): 37 s on 16 vCPUs (AMD EPYC)."]}}